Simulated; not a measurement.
{"property": "capture of carriers at a defect's level", "host": "β-Si₃N₄", "formula": "Si3N4", "space_group": "P6_3/m", "defect": "Hf on a site of Si next to Si on a site of N", "symbol": "Hf_Si–Si_N", "level": "(+2/+1)", "lies_on": "site 1 of N's 2 kinds (3 Si at a mean 1.73 Å in the crystal)", "method": "Every value is calculated by DFT, and not measured, in our plane-wave PAW DFT code. Each is under its method's name: the screened hybrid HSE06; DD-r²SCAN, which is r²SCAN with a share of 1/ε∞ = 0.248 of unscreened exact exchange; the middle-range hybrid HISS; or plain r²SCAN, whose gap is too narrow. The cell has 168 sites, on r²SCAN's lattice, with one mean-value k-point and smooth cutoffs centred on 480 eV (HSE06 and HISS) and 510 eV (DD-r²SCAN and r²SCAN). Each charge's start came from a search of many sites, shapes and spins in r²SCAN and HSE06, on an earlier build. HSE06 relaxed those starts. To find two states that a downhill path joins, one charge's structure is then given the other charge and relaxed. Each method relaxed both states at those spins, and followed each along the line through the minima, with closed shells kept unpolarised. Lower electronic states were searched for at both minima's structures, and not at the other points. The points take a looser SCF tolerance than the default, which moved a test's energy by under 0.2 meV. Where the carrier leaves its orbital on the defect, the difference of the two curves is extended as a straight line. Levels have Kumagai and Oba's correction (Phys. Rev. B 89, 195205), and count from that method's own band edges. The ions beyond the cell are added, as a second vibration that a point charge displaces, to the relaxation energies, Huang–Rhys factors, light, barriers and cross-sections. Cross-sections follow Alkauskas, Yan and Van de Walle (Phys. Rev. B 90, 075202), on each method's anharmonic curves. All take HSE06's electron–phonon coupling with the bands within 26 meV of the edge, uncorrected for the cell's charge, and a point charge's Sommerfeld factor at HSE06's harmonic mean mass. That analysis is by our own code. There is no spin–orbit coupling, dispersion term, vibrational entropy or narrowing of the gap by vibrations.", "lab_check": {"result": "This kind missed most of the marks that were set before it was compared with measurements. Only its levels passed. The figures are HSE06's, mostly for Si, Ge and GaN, and no gate oxide or silicon nitride was checked.", "levels": "Passed in HSE06 and DD-r²SCAN, and missed in the other two. 55 of 57 were found, and missed by 0.13 eV on average (10% of the gap), and by up to 0.67. DD-r²SCAN's missed by 0.13, HISS's by 0.18 and r²SCAN's by 0.28. Differences within a host missed by 0.14 eV, which is 90% of their mean size, though those over 0.2 eV had the right sign in 93% of pairs. The only three in oxides (Ga₂O₃ and ZnO) were all about 0.4 eV too shallow (34 to 71% of their depth). HSE06's gaps of GaN and AlN are 8% too narrow, and the other hybrids' 5 to 16% too wide. Oxides' gaps may be further off.", "relaxation_energies": "Missed. 20 were too large by 0.17 eV on average (53% of the measured mean), as an offset and not a factor, and the other hybrids' were larger still. In GaN about 0.07 eV of that comes from how the measured ones are defined. Changes within a host were good to 28%, and those over 0.1 eV had the right sign in 96% of pairs. Ten phonon energies were 37% too low, largely as they leave out the ions beyond the cell.", "light": "Missed. All 16 energies were too low, by 0.45 eV on average (17%; DD-r²SCAN's missed by 12% and HISS's by 11%) and by up to 1.3 in ZnO, though changes over 0.2 eV within a host all had the right sign. Ten widths in GaN were within 11% on average, but their order was unreliable.", "cross_sections": "Missed badly. 30 of 44 got a value. The 16 that release under three times their relaxation energy were off by a median factor of 10, and by up to 10⁵. The other 14 were off by a median factor of about 6,000, and by up to 10¹⁰ or more, nearly all too low, as were all 7 at attractive centres.", "barriers": "Missed. The cross-sections' own had a value for only 11, which missed by 0.02 eV on average, or as much as their size. Of the 16 classical barriers on the curves, 8 were under 0.1 eV, and the rest were 0.12 to 2.3 eV. So a high barrier or a small cross-section here doesn't show that the real capture is slow."}, "known_error": "A random sample, of 69 levels of 25 defects, was repeated in HSE06 in a cell about twice as large, at one k-point. In gaps over 2 eV the levels moved by 0.3% of the gap on average, the relaxation energies by 1.5% of their mean and the barriers by 5% of theirs. In narrower gaps those were 1.3%, 7% and 27%, the last mostly in a few cases. Cross-sections typically moved under twofold, but at worst by over 10⁵ (in Ge). By the later, fuller set of those repeats, about one in nine distances between the minima, and one in seven Huang–Rhys factors, moved by 10% or more. Searching 26 crossings in all coordinates changed their barriers by about 20% of their mean, and lowered 5 by over 0.1 eV. In a small cell, VASP's HSE06 repeated 172 sums of the two relaxation energies to 0.3% of their mean in the wider gaps, and to 0.5% in the narrower. In one more it ended in another electronic state, and was 55% higher. A barrier that rests on an extended curve is rough. Searching 61 defects again, with three times the random moves, found a lower state at 7 of their 183 stable charges (4%).", "definitions": "Q is the mass-weighted distance along the straight line from the higher charge's minimum (x = 0) to the lower's (x = 1). A charge's relaxation energy is its energy at the other's structure above its own minimum. Its phonon energy is from the cell's curvature along Q about that minimum, and its Huang–Rhys factor counts the phonons in its relaxation. A barrier on the curves is the least classical energy at which the two states meet, with the carrier at its band's edge. Tunnelling or a crossing off the line can make a real activation energy far lower, and a repulsive centre's field adds to it. Marcus's is (released − λ)²/4λ, for the mean relaxation energy λ, where the two are within twofold. A capture is inverted if it releases more than the final charge's relaxation energy. Light's energies are vertical ones, between the level and that band's edge. They're given where they lie in the gap and both charges keep the carrier on the defect, and don't show that it glows. A width is at half height, for a Gaussian. It takes one vibration along the line for all those in the cell, and so is narrower than they would give wherever soft and stiff ones both take part. A cross-section is for direct capture by many phonons alone, into one final structure, and is the coefficient over √(3kT/m), with the density-of-states mass. It leaves out capture through excited or hydrogen-like states, other vibrations, Auger capture and light, so a real one can be far larger. The carrier is taken to be in its band, though many oxides trap holes by themselves. A host's atom between the sites, with an empty site beside it, has sometimes just swung aside by about 1 Å, with its bonds whole. A small v is a vacancy.", "notes_with_values_in_HSE06_unless_they_name_another_method": ["Some of these results are doubtful; see the notes after them."], "band_gap_eV": {"HSE06": 5.77, "DD-r²SCAN": 6.95, "HISS": 6.62, "r²SCAN": 4.99}, "level_above_valence_band_eV": {"HSE06": 0.91, "DD-r²SCAN": 1.42, "HISS": 1.29, "r²SCAN": 0.38}, "distance_between_the_minima_u½Å": {"HSE06": 4.16, "DD-r²SCAN": 4.13, "HISS": 4.02, "r²SCAN": 4.15}, "longest_move_of_an_atom_Å": {"HSE06": 0.29, "DD-r²SCAN": 0.29, "HISS": 0.28, "r²SCAN": 0.29}, "part_of_each_relaxation_energy_from_ions_beyond_the_cell_eV": 0.21, "states": [{"charge": 2, "net_spin_μB": 1, "structure_in_HSE06": "One Si lies 0.63 Å from a 3-fold site of N, with 1 N at 1.97 Å and 2 Si at 2.24 Å. One Hf lies between the sites, with 4 N at 1.97 to 2.34 Å. A 4-fold site of Si is empty, 1.53 Å from the Si and 1.37 Å from the Hf. Those two atoms are 2.85 Å apart.", "relaxation_energy_eV": {"HSE06": 0.9, "DD-r²SCAN": 0.95, "HISS": 0.98, "r²SCAN": 0.84}, "phonon_energy_meV": {"HSE06": 18, "DD-r²SCAN": 18, "HISS": 19, "r²SCAN": 17}, "Huang_Rhys_factor": {"HSE06": 41.0, "DD-r²SCAN": 42.0, "HISS": 42.0, "r²SCAN": 38.0}}, {"charge": 1, "net_spin_μB": 0, "structure_in_HSE06": "One Si lies 0.60 Å from a 3-fold site of N, with 1 N at 2.02 Å, 2 Si at 2.21 Å and 1 Hf at 2.56 Å. One Hf lies between the sites, with 4 N at 1.97 to 2.45 Å and 1 Si at 2.56 Å. A 4-fold site of Si is empty, 1.54 Å from the Si and 1.07 Å from the Hf. Those two atoms are 2.56 Å apart.", "relaxation_energy_eV": {"HSE06": 1.14, "DD-r²SCAN": 1.2, "HISS": 1.21, "r²SCAN": 1.1}, "phonon_energy_meV": {"HSE06": 23, "DD-r²SCAN": 24, "HISS": 25, "r²SCAN": 23}, "Huang_Rhys_factor": {"HSE06": 42.0, "DD-r²SCAN": 43.0, "HISS": 42.0, "r²SCAN": 41.0}}], "electron_capture": {"reaction": "Hf_Si–Si_N(+2) + e⁻ → Hf_Si–Si_N(+1)", "centre": "attractive", "energy_released_eV": {"HSE06": 4.86, "DD-r²SCAN": 5.53, "HISS": 5.33, "r²SCAN": 4.6}, "barrier_rests_on_an_extended_curve_in": "HSE06, DD-r²SCAN, HISS and r²SCAN", "barrier_on_the_curves_eV": {"DD-r²SCAN": "over 2.5", "HISS": "over 2.5"}, "Marcus's_barrier_eV": {"HSE06": "over 2.5", "DD-r²SCAN": "over 2.5", "HISS": "over 2.5", "r²SCAN": "over 2.5"}, "emitted_light_eV": {"HSE06": 3.72, "DD-r²SCAN": 4.33, "HISS": 4.12, "r²SCAN": 3.51}, "its_width_at_0_K_eV": {"HSE06": 0.51, "DD-r²SCAN": 0.52, "HISS": 0.53, "r²SCAN": 0.5}, "absorbed_light_that_frees_the_carrier_eV": {"HSE06": 5.76, "DD-r²SCAN": 6.48, "HISS": 6.31}, "doubts_on_the_cross_section": "In HSE06 the capture releases over three times its relaxation energy, where one vibration gives far too little, and other routes usually take over. An attractive centre often captures much faster through its hydrogen-like states.", "direct_multiphonon_cross_section_at_300_K_cm²": {"HSE06": "under 1e-24", "DD-r²SCAN": "under 1e-24", "HISS": "under 1e-24", "r²SCAN": "under 1e-24"}, "in_HSE06": {"coupling_eV_per_u½Å": 0.0059, "coupling_taken_at": "Hf_Si–Si_N(+1)", "Sommerfeld_factor_at_300_K": 29.0}}, "hole_capture": {"reaction": "Hf_Si–Si_N(+1) + h⁺ → Hf_Si–Si_N(+2)", "centre": "repulsive", "energy_released_eV": {"HSE06": 0.91, "DD-r²SCAN": 1.42, "HISS": 1.29, "r²SCAN": 0.38}, "barrier_on_the_curves_eV": {"HSE06": 0.0, "DD-r²SCAN": 0.08, "HISS": 0.04, "r²SCAN": 0.08}, "Marcus's_barrier_eV": {"HSE06": 0.0, "DD-r²SCAN": 0.03, "HISS": 0.01, "r²SCAN": 0.09}, "emitted_light_eV": {"DD-r²SCAN": 0.47, "HISS": 0.32}, "absorbed_light_that_frees_the_carrier_eV": {"HSE06": 2.05, "DD-r²SCAN": 2.62, "HISS": 2.5, "r²SCAN": 1.48}, "doubts_on_the_cross_section": "The coupling along the line is very weak, as it is where symmetry forbids it, so other vibrations, or a band just past the edge, may carry the capture.", "direct_multiphonon_cross_section_at_300_K_cm²": {"HSE06": 2.4e-20, "DD-r²SCAN": 4e-21, "HISS": 9.7e-21, "r²SCAN": 1.7e-21}, "its_range_among_the_hybrids_in_decades": 0.8, "in_HSE06": {"coupling_eV_per_u½Å": 0.0017, "coupling_taken_at": "Hf_Si–Si_N(+2)", "Sommerfeld_factor_at_300_K": 0.00019, "coefficient_at_300_K_cm³_per_s": 2.8e-13, "cross_section_cm²": {"150 K": 2e-21, "450 K": 7.1e-20}, "its_activation_energy_near_300_K_eV": 0.08}}, "agreement_between_methods": {"the_level_lies": {"in the gap's lower half": "HSE06, DD-r²SCAN, HISS and r²SCAN"}, "the_lower_barrier_on_the_curves_is": {"the hole's": "HSE06, DD-r²SCAN, HISS and r²SCAN"}, "the_electron's_capture_is": {"inverted": "HSE06, DD-r²SCAN, HISS and r²SCAN"}, "the_hole's_capture_is": {"inverted": "HSE06, DD-r²SCAN and HISS", "not inverted": "r²SCAN"}, "range_of_λ_among_the_hybrids_as_percent_of_its_mean": 7}, "atoms_in_HSE06": {"orbital_that_takes_the_carrier": "By Löwdin's projections at x = 0.5 and one k-point, which can make like atoms differ, it has 36% on Si1 (mostly p), 23% on Hf1 (mostly d), 9% on N4 (mostly p) and 8% on N3 (mostly p), and 2% on the half of the atoms that is furthest from the defect.", "columns": "atom | place at x = 0, in Å from the defect's middle | move to x = 1, in Å | moments at x = 0 and 1, in μB", "nearest_atoms": ["Si1 | 1.15 -0.81 0.37 | -0.01 -0.01 -0.03 | 0.33 0.00", "Hf1 | -1.16 0.77 -0.19 | 0.27 -0.11 0.03 | 0.16 0.00", "N1 | -0.07 1.14 -1.79 | 0.05 0.04 -0.07 | 0.03 0.00", "N2 | 1.35 -0.98 2.32 | 0.00 0.01 0.02 | 0.01 0.00", "N3 | -1.57 -1.18 -0.18 | -0.11 0.03 -0.01 | 0.10 0.00", "N4 | -0.10 1.18 1.46 | -0.02 0.08 0.11 | 0.11 0.00", "Si2 | 3.21 -0.11 -0.17 | -0.02 -0.02 0.01 | 0.03 0.00", "Si3 | 1.12 -2.98 -0.16 | 0.02 0.01 0.00 | 0.04 0.00", "N5 | -1.03 3.10 -0.18 | 0.01 0.00 0.00 | 0.00 0.00", "Si4 | -0.08 0.08 2.76 | 0.00 0.02 0.01 | 0.02 0.00", "Si5 | -0.14 2.90 1.37 | -0.03 0.03 0.02 | 0.01 0.00", "Si6 | -2.26 -1.61 -1.69 | -0.05 0.03 -0.01 | 0.01 0.00"]}, "curves_in_HSE06": {"columns": "x | Q in u½Å | the cell's energy in eV above its own minimum, of Hf_Si–Si_N(+2) | of Hf_Si–Si_N(+1). Brackets mark a point that the curve leaves out, as one charge's electrons are changing their state there or before it, and a dash one that wasn't obtained.", "points": ["-2.54 | -10.56 | 2.595 | –", "-1.58 | -6.59 | 1.313 | (4.335)", "-0.99 | -4.11 | 0.575 | 3.078", "-0.46 | -1.90 | 0.131 | 1.828", "0.00 | 0.00 | 0.000 | 0.929", "0.25 | 1.04 | 0.041 | 0.544", "0.50 | 2.08 | 0.168 | 0.252", "0.75 | 3.12 | 0.385 | 0.066", "1.00 | 4.16 | 0.697 | 0.000", "1.37 | 5.70 | (1.342) | 0.159", "1.71 | 7.10 | (1.960) | 0.623", "2.04 | 8.48 | – | 1.424", "2.37 | 9.84 | – | 2.627"]}, "host_crystal": {"primitive_cell_Å": ["0.0000 0.0000 -2.9061", "3.8027 -6.5865 0.0000", "-7.6055 0.0000 0.0000"], "supercell_matrix": [[0, 2, 1], [0, 1, -1], [-4, -1, 0]], "nearest_image_Å": 13.2, "means_over_directions_in_r²SCAN": {"optical_permittivity": 4.02, "static_permittivity": 7.75, "mean_longitudinal_optical_phonon_meV": 130}, "masses_of_one_band_and_valley_in_HSE06": {"electron": {"density_of_states": 0.71, "harmonic_mean": 0.47}, "hole": {"density_of_states": 1.0, "harmonic_mean": 0.96}}}, "notes_on_the_results": {"notes_with_values_in_HSE06_unless_they_name_another_method": ["This Hf_Si–Si_N(+2) lies 0.51 eV above the lowest that was found at that charge, which lies on site 2 of N's 2 kinds (3 Si at a mean 1.74 Å in the crystal) and is no longer the defect as it's named. The level between the two charges' lowest states, which needs a change of site, is at 1.42 eV from the valence band's edge.", "In Hf_Si–Si_N(+2), Hf has left its site.", "Hf_Si–Si_N(+2) is never the lowest charge if another defect of the same atoms counts at +3 (a negative U), by at least 0.20 eV: +3 and +1 are equal at 1.62 eV from the valence band's edge, though their lowest states and its own aren't all on one kind of site.", "In Hf_Si–Si_N(+1), Hf has left its site.", "In the search for starts this pair at +1 lay above its separated parts at every Fermi level, so there it isn't bound, and would last only while they can't move."]}, "run_times": ["HSE06 relaxation and search for lower electronic states in our DFT code, 4 runs (168 atoms): 20 to 31 s each on one H100.", "HSE06 in our DFT code: both charges' relaxations, the points of both curves, and the searches for lower electronic states (168 atoms): 151 s on one H100.", "HSE06 relaxation of the perfect supercell, and band edges in the primitive cell, in our DFT code (168 atoms): 27 s on one H200.", "HSE06 electron–phonon couplings with the band edges in our DFT code (168 atoms): 99 s on one H100.", "DD-r²SCAN in our DFT code: both charges' relaxations, the points of both curves, and the searches for lower electronic states (168 atoms): 208 s on one H100.", "DD-r²SCAN relaxation of the perfect supercell, and band edges in the primitive cell, in our DFT code (168 atoms): 17 s on one H200.", "HISS in our DFT code: both charges' relaxations, the points of both curves, and the searches for lower electronic states (168 atoms): 189 s on one H100.", "HISS relaxation of the perfect supercell, and band edges in the primitive cell, in our DFT code (168 atoms): 37 s on one H200.", "r²SCAN in our DFT code: both charges' relaxations, the points of both curves, and the searches for lower electronic states (168 atoms): 479 s on 32 vCPUs (Intel Xeon 6975P-C).", "r²SCAN relaxation of the perfect supercell, and band edges in the primitive cell, in our DFT code (168 atoms): 12 s on 32 vCPUs (AMD EPYC)."]}